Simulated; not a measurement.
{"formula": "YAlCO", "space_group": "P6_3mc", "property": "electronic permittivity and Born charges", "method": {"name": "HSE06 perturbation theory, with the ions held, on the structure from r²SCAN", "program": "dft", "known_error": "In our tests of HSE06 on 19 crystals without moments, the electronic permittivity was typically 2% from the measured one, and at worst 35% too low."}, "notes": ["The indices and the reflectance, at normal incidence, hold well below the gap and above the vibrations, and the polarisability is by Clausius and Mossotti's relation. A single permittivity is a mean over directions, and the single index and the reflectance follow from the mean electronic permittivity. The principal indices are listed lowest first, and the birefringence is their spread.", "Tensors have x along a and y in the plane of a and b, and a Born tensor is that of the atom at its site's listed position, with a row for each direction of the field.", "The structure's stability wasn't tested in HSE06.", "The remaining notes are on the crystal's structure and ground state.", "The gap in r²SCAN is typically 20 to 30% too narrow, by our tests."], "values": {"electronic_permittivity": 6.31, "refractive_index": 2.51, "principal_refractive_indices": [2.3, 2.611, 2.611], "birefringence": 0.311, "reflectance_below_the_gap": 0.185, "electronic_polarisability_Å3_per_formula_unit": 8.16, "electronic_permittivity_tensor": [[6.82, 0, 0], [0, 6.82, 0], [0, 0, 5.29]], "born_charges_e": [{"site": "Y", "mean": 3.79, "tensor": [[3.89, 0, 0], [0, 3.89, 0], [0, 0, 3.61]]}, {"site": "Al", "mean": 2.42, "tensor": [[2.38, 0, 0], [0, 2.38, 0], [0, 0, 2.49]]}, {"site": "C", "mean": -3.3, "tensor": [[-3.76, 0, 0], [0, -3.76, 0], [0, 0, -2.4]]}, {"site": "O", "mean": -2.91, "tensor": [[-2.51, 0, 0], [0, -2.51, 0], [0, 0, -3.71]]}]}, "structure": {"cell": {"a": 3.44, "c": 10.445}, "sites": [["Y", "2b", "1/3", "2/3", 0], ["Al", "2a", 0, 0, 0.2208], ["C", "2b", "1/3", "2/3", 0.65], ["O", "2a", 0, 0, 0.3929]], "relaxed_in": "r²SCAN", "starting_structure": "a calculated one, made by putting other elements into a structure from the Materials Project or the Crystallography Open Database and relaxing it with the learned potential PET-OMat"}, "ground_state": {"method": "r²SCAN", "program": "dft", "energy_above_hull_meV_per_atom": 23, "magnetic_order": "none"}, "run_times": {"this_property": ["HSE06 single point (8 atoms, 50 k-points): 9 s on 16 vCPUs (Intel Xeon).", "HSE06 DFPT permittivity and Born charges with their ground state (8 atoms, 50 k-points, 400-point k-mesh for the field's response in a reduced basis, 576-point k-mesh for the sum of the electric susceptibility, 32-point k-mesh for the exact exchange in that response): 11 min on 16 vCPUs (Intel Xeon).", "Together these used 2.9 vCPU-hours."]}}